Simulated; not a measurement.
{"formula": "RuRh4Pt4", "space_group": "I4/mmm", "property": "magnetic ground state among collinear orders", "method": {"name": "r²SCAN", "program": "dft", "known_error": "On metals with no moment on V to Ni or in an f shell in our tests, it told rightly whether a magnet has a net moment or is an antiferromagnet in 4 of 7, gave moments to 7 of 18 that have no magnetic order, and made weak magnets' moments several times too large. Its competing phases and elements may have used any of our builds. Put on one zero, their energies agreed within 0.13 meV per atom in nine of ten, but about one magnetic run in fifty ended in another state."}, "notes": ["The moments are spins alone, and a site's is that within a sphere whose radius is about 0.4 of its atom's shortest bond.", "The values with spin–orbit coupling rest on a further run, with no atom moved and the spins started along c. All the others leave it out.", "The polarisation is averaged over about 0.1 eV.", "The magnetic orders were compared without spin–orbit coupling, which is strong on Ru, and can change which is lowest.", "r²SCAN can give a metal moments that are too large, or that the real one lacks, and can choose the wrong order."], "caution": "Some of these results are doubtful; see the notes after them.", "structure": {"cell": {"a": 8.211, "c": 3.85}, "sites": [["Ru", "2a", 0, 0, 0], ["Rh", "8h", 0.3385, 0.3385, 0], ["Pt", "8i", 0.3273, 0, 0]], "relaxed_in": "r²SCAN", "starting_structure": "a calculated one from the Alexandria database"}, "values": {"magnetic_order": "ferromagnetic", "kind_of_order_is_decided_in_this_method": false, "net_moment_μB_per_formula_unit": 2.14, "magnetisation_T": 0.19, "site_moments_μB": {"Ru": 0.86, "Rh": 0.23, "Pt": 0.1}, "spin_polarisation_at_fermi_level_percent": 30, "with_spin_orbit": {"sizes_of_spin_moments_μB": {"Ru": 0.93, "Rh": 0.32, "Pt": 0.13}, "net_spin_moment_μB_per_formula_unit": 2.69}, "without_it_on_the_same_k_points": {"sizes_of_spin_moments_μB": {"Ru": 1.01, "Rh": 0.35, "Pt": 0.16}, "net_spin_moment_μB_per_formula_unit": 3.03}, "list_of_orders": [{"order": "parallel spins", "energy_meV_per_magnetic_atom": 0}, {"order": "spins opposed in half of the Rh–Rh pairs at 2.82 Å and none of the Ru–Ru pairs at 3.85 Å", "energy_meV_per_magnetic_atom": 0.5}, {"order": "spins opposed in none of the Rh–Rh pairs at 2.82 Å and half of the Ru–Ru pairs at 3.85 Å (0.3 μB on only half of the Rh)", "energy_meV_per_magnetic_atom": 9.2}]}, "ground_state": {"method": "r²SCAN", "program": "dft", "energy_above_hull_meV_per_atom": 8}, "notes_on_the_results": {"notes": ["By their coarse meshes of k-points, the list's energies can be several meV off.", "The magnetic order is undecided, since the lowest states are too close to rank with confidence. One of them has opposed spins and no net moment, and the values are for another.", "This is the lowest state found from six collinear starts. The list's distances and energies, per Ru, are from rougher runs with fewer k-points, on the structure relaxed from parallel spins. With the two compared states relaxed and with the full k-points, the best other state lies 3.5 meV per Ru higher. The list leaves out further states, from +9.8 up."]}}